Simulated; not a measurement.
{"formula": "SrRh6Si4", "space_group": "P-6m2", "property": "orbital make-up of the electronic states", "method": {"name": "r²SCAN, with Löwdin's projections of the states", "program": "our DFT code", "known_error": "In our tests on 61 crystals, our DFT code and VASP agreed within 0.05 eV on a centre and 1 point on a share nine times in ten, but another choice of orbitals often changes a share by 10 to 60% of itself, and typically moves a centre by 0.1 eV, or by 0.3 for an early metal's d and 0.7 for a metal's p."}, "notes": ["Our DFT code projects the states on free atoms' orbitals, made orthogonal by Löwdin's method, and our own script averages over energy, so counts and shares are approximate.", "A shell's centre is the mean energy of the middle 80% of its filled states, over all its element's atoms, and its marks are the means around their 10% and 90% points. Its count includes its share of the bonds, so a formally empty shell has one too.", "Energies are from the Fermi level, and states are counted down to −12 eV, or −17 for Si 3p. A shell may have gaps between its marks, so its centre is a mean and needn't be a level. Weight in a distant band can pull a mark far out, and the centre too.", "Densities of states are of both spins, and are converged to about 5%, except beside narrow peaks and in dips. Those at the Fermi level are averaged over about 0.1 eV, so beside a steep edge they take in its tail.", "The rest of the states lies in shells that aren't named, such as most elements' outer s, or in no orbital, as between the atoms. Most metals' empty p shells aren't projected on, so their neighbours' counts and shares take in part of that weight.", "The empty d shell of Sr is projected on for the shares, and not for the counts.", "The d shell of Sr is wide enough to take in part of the neighbours' states, so its weight at the Fermi level can be too high."], "values": {"filled_shells": {"Rh 4d": {"electrons_per_atom": 8.4, "centre_eV": -2.85, "lower_mark_eV": -5.4, "upper_mark_eV": -1.0}, "Si 3p": {"electrons_per_atom": 2.7, "centre_eV": -4.18, "lower_mark_eV": -6.8, "upper_mark_eV": -1.4}}, "states_at_the_fermi_level_per_eV_per_atom": 0.31, "mean_states_per_eV_per_atom_in_ranges_from_the_fermi_level": {"−1.5 to 0 eV": 0.81, "−0.3 to 0 eV": 0.33, "0 to 0.3 eV": 0.31, "0 to 1.5 eV": 0.33}, "shares_at_the_fermi_level_percent": {"Rh 4d": 66, "Si 3p": 16, "Sr 4d": 6, "the rest": 11}, "states_at_the_fermi_level_per_eV_per_atom_of_its_element": {"Sr 4d": 0.22, "Rh 4d": 0.38, "Si 3p": 0.13}}, "structure": {"cell": {"a": 7.023, "c": 3.787}, "sites": [["Sr", "1a", 0, 0, 0], ["Rh", "3j", 0.5333, 0.4667, 0], ["Rh", "3k", 0.201, 0.799, 0.5], ["Si", "1c", "1/3", "2/3", 0], ["Si", "3k", 0.7961, 0.2039, 0.5]], "relaxed_in": "r²SCAN", "starting_structure": "a calculated one from the Open Quantum Materials Database"}, "ground_state": {"method": "r²SCAN", "program": "our DFT code", "energy_above_hull_meV_per_atom": 0, "magnetic_order": "none"}, "notes_on_the_results": {"notes": ["Within 1.5 eV of the Fermi level the density of states, per eV and atom and averaged over about 0.1 eV, is highest (1.81) at −1.45 eV. It stays above half of that from −2.68 to −0.93 eV, which reaches beyond those 1.5 eV. Within 1.5 eV of the Fermi level it is lowest (0.25) at +1.40 eV."]}, "run_times": {"this_property": ["Our DFT code, r²SCAN single point with density of states, 2 runs (11 atoms, 324 k-points, 2,057-point k-mesh for the density of states): 26 to 28 s each on 16 vCPUs (AMD EPYC).", "Of these, the runs added for the analysis of the shells (methods run: r²SCAN) used 6.9 vCPU-minutes.", "Of these, the runs added for the analysis of the Fermi level (methods run: r²SCAN) used 7.5 vCPU-minutes.", "A calculation may also rest on runs that weren't added for it."]}}